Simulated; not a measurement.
{"formula": "NaHgF4", "space_group": "C2/m", "property": "refractive index and optical absorption", "method": {"name": "r²SCAN by independent particles, moved to HSE06's gap, without excitons, local fields, phonons or spin–orbit coupling", "program": "dft", "known_error": "We have no test on magnets, and in our tests on 54 other crystals with direct gaps over 1.2 eV, it missed the refractive index measured below the gap by 3% on average."}, "notes": ["The onsets share the error of HSE06's gap. We have no test on such magnets, and in our tests on 44 magnetic insulators of 3d metals HSE06 missed the measured gap by 0.7 eV on average.", "The remaining notes are on the crystal's structure and ground state.", "r²SCAN can choose the wrong magnetic order, or give one to a crystal that really has none."], "caution": "Some of these results are doubtful; see the notes after them.", "structure": {"cell": {"a": 6.463, "b": 4.462, "c": 6.455, "beta": 114.85}, "sites": [["Na", "2a", 0, 0, 0], ["Hg", "2d", 0, 0.5, 0.5], ["F", "4i", 0.1464, 0, 0.3955], ["F", "4i", 0.4005, 0, 0.1509]], "relaxed_in": "r²SCAN", "starting_structure": "a calculated one from the Alexandria database"}, "values": {"refractive_index_at_long_wavelengths": 1.78, "electronic_permittivity": 3.19, "refractive_index_at_589_nm": 1.98, "refractive_index_at_589_nm_by_polarisation": {"along b": 1.53, "along a": 2.04, "perpendicular to the ab plane": 2.28}, "birefringence_at_long_wavelengths": 0.476, "birefringence_at_589_nm": 0.751, "abbe_number": null, "onset_of_direct_absorption_at_1_per_μm_eV": 2.32, "onset_above_band_gap_eV": 0.19, "onset_of_direct_absorption_at_10_per_μm_eV": 2.32, "direct_absorption_at_589_nm_per_μm": 0, "efficiency_of_an_ideal_solar_cell_0.5_μm_thick_by_direct_absorption_percent": 6.1}, "ground_state": {"method": "r²SCAN", "program": "dft", "energy_above_hull_meV_per_atom": 34, "magnetic_order": "antiferromagnetic", "kind_of_order_is_decided_in_this_method": false}, "notes_on_the_results": {"notes": ["Every transition is moved up by 1.29 eV, which makes the least direct gap 2.32 eV, as in HSE06. The band gap in HSE06 is 2.14 eV, and without phonons nothing is absorbed between the two.", "The transition across r²SCAN's least direct gap is weak: its Kane energy 2|p|²/m is 0.02 eV, as a mean over polarisations. No transition at that point up to 3.0 eV higher has a mean Kane energy of 1 eV. But absorption is strong just above that gap, so the transition across the least direct gap doesn't describe the edge.", "Up to 9 eV, the mean ε₂, smoothed by 0.1 eV, has peaks of 3.6 at 3.6 eV and 5.3 at 5.0 eV.", "The mean index doesn't rise from 656 nm to 486, where it is 1.90 and 1.83, so it has no Abbe number.", "Sunlight (AM1.5G) offers 11.8 mA/cm² above the band gap of 2.14 eV, of which a film 500 nm thick on a mirror, with no reflection at its front, absorbs 3.7 by direct transitions. With only the radiative loss of a perfect absorber with that gap, a film's efficiency would be 6.1%. That is as uncertain as the absorption near the edge.", "The shift exceeds the gap that it corrects, so the strength of the absorption near the edge is uncertain. Where that absorption is strong, the index is uncertain too, even at long wavelengths. In a magnet one shift for all transitions is crude, and those within an ion's own shell, which colour many such crystals, are missing. If p, d or f levels of Hg form a band edge, spin–orbit coupling mixes them, which can brighten a weak or forbidden transition, though not one that parity forbids.", "The remaining notes are on the crystal's structure and ground state.", "The crystal lies 34 meV per atom above another structure of this formula, one built by analogy with a form of RbHgF₄, in space group I4/mcm.", "The magnetic order is undecided, since the lowest states are too close to rank with confidence.", "The gap depends on the order: in r²SCAN and on the same k-points, another state, with a net moment of 1.0 μB per formula unit, has a gap that is 0.12 eV narrower.", "At its size, the gap in r²SCAN is typically 20 to 40% too narrow, by our tests, and can be under half the real one."]}, "run_times": {"this_property": ["HSE06 single point with band energies (12 atoms, 50 k-points, bands at 9 k-points, spin-polarised): 19 s on 16 vCPUs (AMD EPYC).", "r²SCAN single point with independent-particle optics (12 atoms, 240 k-points, 94 bands, k·p interpolation between the k-points, spin-polarised): 19 s on 16 vCPUs (AMD EPYC).", "r²SCAN single point with independent-particle optics (12 atoms, 240 k-points, 1 k-point for the optics, 16 empty bands, spin-polarised): 9 s on 16 vCPUs (AMD EPYC).", "Together these used 13 vCPU-minutes."]}}